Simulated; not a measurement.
{"formula": "Mg2B2O5", "space_group": "P-1", "property": "point defect", "of": {"defect": "interstitial Mg"}, "method": {"name": "r²SCAN supercell at one k-point, searched from several starting structures in PBEsol, corrected for its size, and set against HSE06's band edges", "program": "VASP 6.6.1, with our DFT code for the band edges and the permittivity, and pydefect 0.10.1 for the correction", "known_error": "This sort of defect wasn't checked systematically, but donors' levels deeper than 0.1 eV were 0.4 eV from measured ones on average, and anion vacancies' 0.6 eV; formation energies were 0.5 eV off for Schottky and Frenkel pairs, nearly all in halides, and a like calculation of neutral oxygen vacancies was 0.8 eV off."}, "notes": ["Charges from +2 to 0 were calculated, in a supercell of 108 atoms whose images lie 10.3 Å apart. There, at one mean-value k-point, away from Γ, VASP relaxed seven defect structures with PBEsol, and then, with r²SCAN, the best at each charge that the defect held. A relaxation stops, often at its first step in the second functional, once it is predicted to gain under 4 meV more in the first or 8 meV in the second, and that gain is counted. One that runs out of steps may have up to 50 meV left. The size correction (after Kumagai and Oba) uses a static permittivity of 6.2 to 7.3 by axis.", "Only its likeliest places were calculated, so a lower one may have been missed. Only the nearest neighbours are listed, so longer bonds may be left out. HSE06 often makes so wide a gap too narrow, by a few tenths of an eV or, in the widest, by over 2 eV, so levels may lie further from one edge or both than is given, and one just inside the true gap may be missed. The edges' error also passes into the formation energies of charged states, and of those with a shallow or localised carrier.", "The remaining notes are on the crystal's structure and ground state.", "The gap in r²SCAN is typically 20 to 30% too narrow, by our tests."], "caution": "Some of these results are doubtful; see the notes after them.", "values": {"host_band_gap_eV": 7.17, "stable_charges": null, "transition_levels": [{"charges": "+2/+1", "above_valence_band_eV": null, "below_conduction_band_eV": null}, {"charges": "+1/0", "above_valence_band_eV": null, "below_conduction_band_eV": null}], "formation_energy_with_fermi_level_at_valence_band_top_eV": {"+2": -4.73, "+1": null, "0": 5.31}, "formation_energy_with_fermi_level_in_mid_gap_eV": null, "growth_for_these_energies": {"favours_the_defect": "most", "chemical_potentials_from_elements_at_0_K_eV": {"Mg": -1.67}, "in_equilibrium_with": ["solid Mg₃(BO₃)₂ from the Materials Project", "solid B₆O from the Materials Project"]}, "opposite_growth": {"chemical_potentials_from_elements_at_0_K_eV": {"Mg": -5.22}, "in_equilibrium_with": ["O₂ gas at 1000 K and 1 bar", "solid MgB₄O₇ from the Materials Project"], "adds_to_formation_energy_eV": 3.55}, "unpaired_electrons": {"+2": 0, "+1": 1, "0": 0}}, "structure": {"cell": {"a": 3.111, "b": 6.162, "c": 9.202, "alpha": 104.43, "beta": 90.26, "gamma": 92.08}, "sites": [["Mg", "2i", 0.2313, 0.2098, 0.3543], ["Mg", "2i", 0.2657, 0.6271, 0.8973], ["B", "2i", 0.1644, 0.1205, 0.8308], ["B", "2i", 0.1995, 0.6817, 0.3569], ["O", "2i", 0.0632, 0.8618, 0.3001], ["O", "2i", 0.2357, 0.3042, 0.9466], ["O", "2i", 0.2416, 0.4775, 0.2583], ["O", "2i", 0.2708, 0.7249, 0.5053], ["O", "2i", 0.2771, 0.9069, 0.8197]], "relaxed_in": "r²SCAN", "starting_structure": "a measured one from the Crystallography Open Database"}, "ground_state": {"method": "r²SCAN", "program": "our DFT code", "energy_above_hull_meV_per_atom": 0, "magnetic_order": "none"}, "notes_on_the_results": {"notes": ["Aligned by the mean electrostatic potential, HSE06's valence-band top lies 0.91 eV below r²SCAN's, and its conduction-band bottom 0.25 eV above r²SCAN's, whose gap is 6.02 eV with the supercell's settings. Unless it is said below, a deep level stays put while those edges move, so its depth changes by that edge's shift.", "The charges' crossing (+2/0) lies 5.02 eV above the valence-band top.", "At a charge of +2, it has 5 O at 1.95 to 2.18 Å and 2 B at 2.31 to 2.34 Å. At a charge of 0, it has 5 O at 1.94 to 2.27 Å and 3 B at 2.13 to 2.31 Å, and one O atom has moved 1.0 Å away from it. At a charge of +1 the defect has the localised electron. 30% of its orbital is on one B, with 48% in all on six O and 8% on another B nearby. The first B's 3 bonds to O, of 1.33 to 1.53 Å, lengthen by between 0.05 and 0.11 Å. The B moves 0.35 Å out of the plane of those three.", "From its element at 0 K, whatever else that would form, it costs 1.67 eV less.", "The following capture's numbers are only for information, and aren't settled, since the energy of one of its two charges isn't. At a charge of +1 the defect can capture a hole from the valence-band top, which frees 4.51 eV. The atoms then move, by 2.4 amu^½ Å in mass-weighted distance, and give 2.55 eV to phonons, so the emission peaks at 1.96 eV. Of that relaxation, 0.42 eV is the correction for the cell's size, mostly for the ions' polarisation beyond it. The motion and its forces are only those within the cell. By the forces that set off that motion, the phonons' mean energy is 97 meV, and so the Huang–Rhys factor is 26. That makes the band 1.17 eV wide at half its height in the cold, and 1.20 eV at 300 K. The two states' parabolas cross 0.38 eV up, which is the classical barrier to capture without light. Any error in HSE06's gap passes into these energies.", "No run was made at a negative charge, since the search stops where PBEsol shows no level of the defect's own for more electrons, so such a state isn't ruled out.", "At a charge of +1 the electron is loosely trapped. In our tests such ones came out up to 1.1 eV deeper than in HSE06, so that charge's energy and levels aren't settled. That charge may be the lowest in mid-gap, so the energy there isn't settled.", "These numbers aren't settled, and are only for information. The charges that came out stable are +2, +1 and 0. With the Fermi level at the valence-band top, the formation energy came out at −0.22 eV at a charge of +1. A localised carrier's energy is from an orbital of the distorted cell without it, and moves with its band edge from r²SCAN to HSE06. Counted from the valence-band top, the runs put the level (+2/+1) at 4.51 eV and the level (+1/0) at 5.53 eV. In mid-gap the formation energy came out at 2.45 eV.", "O₂ is taken as no richer than at 1000 K and 1 bar, and all else is at 0 K. With the Fermi level less than 2.36 eV above the valence-band top its energy is below zero, so it would form until it had pushed the Fermi level back."]}, "run_times": {"this_property": ["Our DFT code, r²SCAN single point (18 atoms, 60 k-points): 12 s on 4 vCPUs (AMD EPYC).", "Our DFT code, HSE06 single point with band energies (18 atoms, 30 k-points, bands at 1 k-point): 47 s on 16 vCPUs (AMD EPYC).", "Our DFT code, r²SCAN single point with band energies (18 atoms, 120 k-points, bands at 4 k-points): 9 s on 16 vCPUs (AMD EPYC).", "Our DFT code, r²SCAN DFPT Γ-point phonons, permittivity and Born charges with their ground state (18 atoms, 60 k-points, further k-points of its own for the field's response): 32 s on 16 vCPUs (AMD EPYC).", "pydefect, finite-size charge corrections, 15 runs: 3 to 8 s each on 4 vCPUs (AMD EPYC), summing to 61 s.", "Its runs, timed or not, include those on the perfect crystal, and any on an element, but not those behind its hull of competing phases."]}}